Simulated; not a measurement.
{"series": "Selective deposition: Ru(chd)(CO)₃ [tricarbonyl(1,3-cyclohexadiene)ruthenium], after each inhibitor, on two surfaces. The first is bare Ru(0001), and the second is amorphous SiO₂ with 4.1 OH per nm²", "what_changes": "the inhibitor", "about": "These values are gathered from the members' own records, and the series may have further members that aren't given here. A pair of members is compared in the methods that have both. The methods disagree on it if two put it in opposite orders, each by more than any stated margin, and it's otherwise too close to tell if one is within that margin. Signs are counted likewise. A percentage is null where the mean size is within the margin. Agreement between methods doesn't show that they're right.", "quantities": [{"quantity": "the inhibitor's binding energy on the first clean surface less that on the second, in eV, which is negative where the first binds it more strongly", "methods_and_checks": ["Plane-wave PAW DFT, on periodic slabs. Learned potentials quenched any glass and proposed the poses and paths, and r²SCAN+rVV10 refined the lowest, so it gives the structures, bond lengths and charges. The other functionals' energies are single points on those structures, with hybrids only where the slab has a gap. A lower pose or path may exist, and only a few sorts of first reaction were searched. This method's transition states missed our check against measurements: r²SCAN+rVV10 put 18 of 19, mostly of small molecules on silicon and metals, lower against the gas than experiments do, and was off by 0.38 eV on average (76% of their mean size, or 3.7 decades in a rate at 250 °C), and rev-vdW-DF2 by 0.30 eV (59%). A second check judged r²SCAN+rVV10's mean errors by pass marks that we fixed beforehand. Its measurements are mostly of small molecules, and its desorptions mostly of weakly bound ones, near 200 K. The 55 free-energy barriers to desorption from metals were 22% off, mostly too high, which passes, but is no better than guessing one value for all (rev-vdW-DF2 was 30% off, mostly too low, and misses). Without Au and Ag r²SCAN+rVV10's error is 32%, which would miss. The 31 on bare oxides and graphite were 18% off, which passes (rev-vdW-DF2 was 29% off, and misses). The 20 prefactors of desorption were 1.5 decades off, mostly too high, which only just passes, but is no better than guessing one value for all. The 16 free-energy barriers to a first reaction on metals were 26% off, mostly too low, which misses (rev-vdW-DF2 was 26% off, mostly too low, and misses). The 14 free-energy barriers to a layer's decomposition on metals were 51% off, mostly too high, which misses, and is no better than guessing one value for all (rev-vdW-DF2 was 50% off, and misses). The worst was four times too high, in a perfect layer that left its fragments no free site, and 3 more layers gave no value. The 10 chances that a precursor reacts at a collision were 4.2 decades off, too high in 8, which misses, and is no better than guessing one value for all (rev-vdW-DF2 was 4.0 decades off, too high in 8, and misses). About half of those references are our estimates from the dose that saturates a face, whereas the calculation is for its best site. The 12 chances that H₂ or CH₄ reacts at a collision with a metal were 1.6 decades off, too high in 12, which passes (rev-vdW-DF2 was 1.0 decades off, too high in 10, and passes). The 43 full layers' densities were 27% off, which misses. On metals the outcome was right for 42 of 43 molecules that react on heating, and 18 of 27 that leave whole, which misses. Another 5 of its slowest cases hadn't ended. No rate was checked for a precursor of Mo, Ru or Hf, on a native oxide, or for any precursor on a layer. These are calculated steps on ideal slabs, and no forecast of whether or where a film grows, even where the methods agree. A rule that we built on such steps called 22 of 50 published cases of selective deposition rightly (44%), where always saying “no selectivity” gets 25."], "members": [{"member": "AcOH [acetic acid]", "r²SCAN+rVV10": -0.01, "rev-vdW-DF2": 0.13, "optB88-vdW": 0.24}, {"member": "BuPO₃H₂ [butylphosphonic acid]", "r²SCAN+rVV10": -0.16, "rev-vdW-DF2": 0.06, "optB88-vdW": 0.16}, {"member": "BuSH [butanethiol]", "r²SCAN+rVV10": -1.14, "rev-vdW-DF2": -0.87, "optB88-vdW": -0.57}, {"member": "EtOH [ethanol]", "r²SCAN+rVV10": -0.01, "rev-vdW-DF2": 0.16, "optB88-vdW": 0.26}, {"member": "Hacac [acetylacetone (enol)]", "r²SCAN+rVV10": -1.01, "rev-vdW-DF2": -0.6, "optB88-vdW": -0.2}, {"member": "Si(nPr)(OMe)₃ [trimethoxy(propyl)silane]", "r²SCAN+rVV10": -0.44, "rev-vdW-DF2": -0.07, "optB88-vdW": 0.13}, {"member": "SiMe₂(NMe₂)₂ [bis(dimethylamino)dimethylsilane]", "r²SCAN+rVV10": -0.78, "rev-vdW-DF2": -0.4, "optB88-vdW": -0.21}, {"member": "SiMe₃(NMe₂) [(dimethylamino)trimethylsilane]", "r²SCAN+rVV10": -0.37, "rev-vdW-DF2": -0.04, "optB88-vdW": 0.14}, {"member": "aniline", "r²SCAN+rVV10": -2.34, "rev-vdW-DF2": -2.0, "optB88-vdW": -1.44}, {"member": "butanal", "r²SCAN+rVV10": -0.48, "rev-vdW-DF2": -0.21, "optB88-vdW": 0.08}, {"member": "hexyne [3-hexyne]", "r²SCAN+rVV10": -2.7, "rev-vdW-DF2": -2.38, "optB88-vdW": -2.03}, {"member": "pyridine", "r²SCAN+rVV10": -1.62, "rev-vdW-DF2": -1.24, "optB88-vdW": -0.82}], "agreement": {"margin": 0.05, "all methods": {"on_each_member's_sign": {"agree": 6, "disagree": 4, "too_close_to_tell": 2}, "on_each_pair's_order": {"agree": 60, "disagree": 0, "too_close_to_tell": 6}}, "rev-vdW-DF2 against r²SCAN+rVV10": {"on_each_member's_sign": {"agree": 8, "disagree": 1, "too_close_to_tell": 3}, "on_each_pair's_order": {"agree": 63, "disagree": 0, "too_close_to_tell": 3}, "mean_difference": 0.3, "mean_absolute_difference_as_percent_of_the_mean_size": 32.5, "mean_absolute_difference_in_changes_between_members_as_percent_of_their_mean_size": 10.1}, "optB88-vdW against r²SCAN+rVV10": {"on_each_member's_sign": {"agree": 6, "disagree": 4, "too_close_to_tell": 2}, "on_each_pair's_order": {"agree": 60, "disagree": 0, "too_close_to_tell": 6}, "mean_difference": 0.567, "mean_absolute_difference_as_percent_of_the_mean_size": 61.5, "mean_absolute_difference_in_changes_between_members_as_percent_of_their_mean_size": 24.3}}}]}